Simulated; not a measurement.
{"step": "Al(CH3CH(CH2)CH3)(CH2CHCH2)* → Al(CH2CHCH2)* + CH3CH(CH2)CH3*", "abbreviations": {"CH3CH(CH2)CH3": "isobutyl, C4H9"}, "face": "Ni₂Al₃(10-11)", "about": "Part of a network of reactions for the thermal atomic layer deposition of Ni2Al3 on itself. The slab was cut from the crystal at rev-vdW-DF2's lattice (a = 4.023, c = 4.895 Å), and is 8.5 Å thick, with its lowest 56% of atoms held and Al outermost. In rev-vdW-DF2 it had the lowest surface energy of 27 endings of 9 low-index faces that aren't polar, each in its smallest cell, at chemical potentials midway between those of the film's equilibria with its two neighbouring solids. In rev-vdW-DF2's tests of this slab with Cl, CO and an adatom, a finer k-mesh than the energies' moved an energy of adsorption by up to 0.01 eV (0.9%), a wider cell (where the site was the same) by 0.01 eV (0.9%), and more held layers by 0.04 eV (2.9%), where the percentages are of those energies' mean size.", "method": "Plane-wave PAW DFT in our DFT code. rev-vdW-DF2 made the structures and vibrations, from starts that learned potentials proposed, and r²SCAN+rVV10, optB88-vdW and RPBE are single points on those structures. optB88-vdW is close kin to rev-vdW-DF2, so their agreement shows little, and RPBE has no dispersion, so it binds large fragments too weakly. A star marks what is adsorbed. Each fragment is alone in its cell on a clean face, where a film that grows is crowded and rough. Energies are electronic, with no zero-point energy unless they say so. The slab is Al60Ni30, with its lowest 50 atoms held, in a cell of 1.21 nm² by 27.5 Å, with a dipole correction. Its k-mesh is 2×2 shifted for structures and 3×3 for energies, which are extrapolated from a Gaussian smearing of 0.2 eV. Each energy had a search for lower electronic states. rev-vdW-DF2's also tested for a magnet, and the other methods have spin only where it found one. Wavenumbers are with the slab held still, so by the reduced mass the stretch of a bond to one of its atoms is too low, by up to about half where that atom is much the lighter. Reactants and products are each at their lowest found, and apart, from runs that aren't among those timed here. Atoms count as bonded within 1.22 times the sum of their covalent radii plus 0.1 Å, and hollows of different stacking aren't told apart.", "search": "The learned potential PET-MAD began 18 scans and 40 guesses with the bonds half made, and refined the lowest, which it also tried at 24 other places. Another learned potential climbed from 32 copies of the lowest tops. DFT tried 4 of the lowest paths, and a lower one may exist. Moves between sites and conformers are taken to be faster than the step. One calculator jumped between all these structures, which is the likely cause of any warning on its trajectory's energy.", "known_errors": ["Against 15 barriers of small molecules on Ru, Rh, Ir and NiAl, derived from measurements (three are those of functionals that match molecular beams, one of them RPBE), the mean absolute error was 0.41 eV (46% of the mean size) in rev-vdW-DF2, 0.50 (55%) in r²SCAN+rVV10, 0.35 (39%) in optB88-vdW and 0.16 (18%) in RPBE. On average rev-vdW-DF2 put the 7 from the gas 0.56 eV (77%) too low, the 5 splittings on the surface 0.29 eV (31%) too low and the 3 recombinations 0.28 eV (22%) too high. In rev-vdW-DF2, 29 differences between them of over 0.2 eV (0.87 on average) were 58% off, and 86% had the right sign. So rev-vdW-DF2 missed our pass mark (0.2 eV and 25%, with differences under 50% off and 85% right in sign). RPBE met it. Trends between faces are barely tested. No measured case had a halogen, a precursor or a large ligand, or was on Mo or a silicide.", "In all 26 whole reactions that were checked against tabulated enthalpies (of metal halides, carbonyls and RuO₄), all four methods put the way from the gaseous precursor to the film too far uphill, by a mean 1.6 to 1.9 eV a molecule (47% to 57% of the mean size). Their spread doesn't show this error, and how it's shared among the steps is unknown.", "A random 162 steps were searched again on PET-MAD alone, about three times as hard and from another seed. In rev-vdW-DF2 its top was over 0.1 eV lower (about 14% of a typical barrier) in 24, and that much higher in 11. Only 10 of the lower ones were converged saddles that lead to the products, and those were at most 0.5 eV lower.", "As a test of the program alone, VASP made r²SCAN+rVV10 single points on the same structures for 1099 steps of smaller fragments without spin. Its barriers differed from our DFT code's by a mean 0.004 eV (0.6% of their mean size), and by at most 0.03."], "outcome": "The top is a saddle that was converged on DFT's forces, with a negative curvature along its mode. DFT relaxations from its two sides gave the structures before and after it. Those could stop at 0.05 eV/Å, so either may be a shelf and no true minimum.", "top_above_the_reactants_eV": {"rev-vdW-DF2": 0.7, "r²SCAN+rVV10": 0.87, "optB88-vdW": 0.66, "RPBE": 0.82, "range": "0.21 eV, 28% of their mean size (0.21 eV without RPBE)"}, "reaction_energy_eV": {"rev-vdW-DF2": -0.2, "r²SCAN+rVV10": -0.12, "optB88-vdW": -0.22, "RPBE": -0.22, "range": "0.10 eV, 53% of their mean size (0.10 eV without RPBE)", "signs": "agree"}, "rates": {"about": "By transition-state theory, at kT/h over the highest in free energy of the top and the two sides, with no tunnelling, diffusion or count of equivalent paths. Where two fragments meet, a constant is per site, and is to be multiplied by both coverages. The adsorbate's atoms vibrate harmonically on a rigid slab, with imaginary modes and those under 50 cm⁻¹ raised to that, which understates the entropy of what is loosely bound.", "°C": [200, 300, 400], "forward": {"rev-vdW-DF2_zero_point_change_to_the_top_eV": -0.02, "rev-vdW-DF2_prefactor_over_the_top_at_300_°C_per_s": "2.5e+12", "log10_rate_constant_per_s": {"rev-vdW-DF2": [5.2, 6.4, 7.3], "r²SCAN+rVV10": [3.4, 5.0, 6.1], "optB88-vdW": [5.6, 6.8, 7.6], "RPBE": [3.9, 5.4, 6.4], "range": [2.2, 1.8, 1.5], "range_without_RPBE": [2.2, 1.8, 1.5]}}, "backward": {"rev-vdW-DF2_zero_point_change_to_the_top_eV": 0.0, "rev-vdW-DF2_prefactor_over_the_top_at_300_°C_per_s": "1.4e+12", "log10_rate_constant_per_s": {"rev-vdW-DF2": [2.5, 4.2, 5.3], "r²SCAN+rVV10": [1.5, 3.4, 4.7], "optB88-vdW": [2.7, 4.4, 5.5], "RPBE": [1.0, 3.0, 4.3], "range": [1.7, 1.4, 1.2], "range_without_RPBE": [1.2, 1.0, 0.8]}}}, "in_rev-vdW-DF2": {"apart": {"Al(CH3CH(CH2)CH3)(CH2CHCH2)*": "Al to 4 Al; C to 1 Al (×3)", "Al(CH2CHCH2)*": "Al to 4 Al; C to 1 Al (×2)", "CH3CH(CH2)CH3*": "C to 1 Al"}, "along_the_path": {"before": {"eV_against_the_top_on_the_structures_mesh": -0.66, "parting_Al1–C2_Å": 2.0, "bonded": "Al to 4 Al; C to 1 Al (×3)"}, "top": {"eV_against_the_top_on_the_structures_mesh": 0.0, "parting_Al1–C2_Å": 2.8, "bonded": "Al to 3 Al; C to 1 Al (×3)"}, "after": {"eV_against_the_top_on_the_structures_mesh": -0.14, "parting_Al1–C2_Å": 3.93, "bonded": "Al to 2 Al; C to 1 Al (×3)"}}, "at_the_top": {"bonds_to_the_slab_Å": {"Al1–Al(s)": [2.5, 2.55, 3.02], "C2–Al(s)": [2.08], "C15–Al(s)": [2.04], "C18–Al(s)": [2.08]}, "own_bonds_Å": {"C2–C5": 1.54, "C5–C7": 1.53, "C5–C11": 1.53, "C15–C18": 1.55, "Al1–C20": 2.02, "C18–C20": 1.55}, "bader_charge_e": "not given, as its basins were doubtful", "work_function_eV": {"clean": 3.87, "with_it": 3.82}, "largest_move_of_a_slab_atom_Å": 0.43, "wavenumbers_cm-1": "49i 36 54 68 124 134 146 160 175 226 232 241 258 287 363 371 395 420 504 518 558 565 573 643 798 799 890 927 935 937 957 972 1017 1037 1038 1097 1130 1144 1154 1169 1210 1281 1295 1339 1350 1363 1366 1374 1421 1431 1443 1446 2626 2818 2848 2875 2889 2893 2901 2923 2945 2961 2963 2988 2996 2999", "structure_Å": "Al1 0.00 0.00 1.91; C2 0.53 2.71 2.39; H3 -0.29 3.45 2.48; H4 0.12 1.87 3.03; C5 1.78 3.23 3.13; H6 2.28 3.96 2.46; C7 2.78 2.11 3.41; H8 2.36 1.39 4.14; H9 3.03 1.54 2.50; H10 3.72 2.50 3.84; C11 1.42 3.96 4.42; H12 0.90 3.29 5.12; H13 0.75 4.81 4.22; H14 2.32 4.35 4.93; C15 -0.15 -3.36 2.22; H16 -0.89 -2.84 2.86; H17 -0.07 -4.39 2.61; C18 1.23 -2.66 2.26; H19 1.95 -3.28 2.83; C20 1.19 -1.28 2.94; H21 0.80 -1.38 3.97; H22 2.20 -0.83 3.00; Al(s) 1.32 -0.10 -0.26; Al(s) 0.60 2.50 0.33; Al(s) -1.55 -0.74 0.09; Al(s) -0.80 -3.55 0.30; Al(s) 1.95 -2.74 0.30"}}, "run_times": ["a search for a fragment's poses with the learned potential PET-MAD (112 atoms): 1,382 s on 16 vCPUs (Intel Xeon).", "a search for a step's saddles with the learned potential PET-MAD (112 atoms): 1,948 s on 16 vCPUs (AMD EPYC).", "rev-vdW-DF2 search for a saddle and its ends in our DFT code, with the learned potential PET-MAD choosing the steps, 2 runs (112 atoms): 482 to 959 s each on 16 vCPUs (AMD EPYC).", "rev-vdW-DF2 relaxation of a slab in our DFT code (90 atoms): 31 s on 16 vCPUs (AMD EPYC).", "rev-vdW-DF2 single point on a slab in our DFT code, with a search for lower electronic states, 3 runs (90 to 112 atoms): 22 to 587 s each on 16 vCPUs (AMD EPYC, Intel Xeon).", "r²SCAN+rVV10 single point on a slab in our DFT code, with a search for lower electronic states, 2 runs (90 to 112 atoms): 202 to 209 s each on 16 vCPUs (Intel Xeon).", "optB88-vdW single point on a slab in our DFT code, with a search for lower electronic states, 2 runs (90 to 112 atoms): 85 to 123 s each on 16 vCPUs (AMD EPYC, Intel Xeon).", "RPBE single point on a slab in our DFT code, with a search for lower electronic states, 2 runs (90 to 112 atoms): 44 to 205 s each on 16 vCPUs (AMD EPYC, Intel Xeon).", "searches for saddles and their ends with a learned potential, and not DFT (112 atoms): 45 s on one shared H100.", "rev-vdW-DF2 force constants of an adsorbate by finite differences in our DFT code, 4 runs (112 atoms): 485 to 1,372 s each on 16 vCPUs (AMD EPYC, Intel Xeon)."]}